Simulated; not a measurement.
{"formula": "CuInHfS4", "space_group": "Imma", "property": "electric field gradients and quadrupole couplings", "method": {"name": "r²SCAN", "program": "dft", "known_error": "In our tests on 74 crystals, 83 quadrupole couplings of various elements lay typically 10% from the measured ones, and within 25% four times in five, though small ones can be far off."}, "notes": ["The gradients are for atoms at rest. Vzz is the tensor's principal value of largest size. A coupling is the size of eQVzz/h, for the isotope's tabulated quadrupole moment Q (Stone, IAEA, INDC(NDS)-0833, 2021). A site's number counts its element's sites in the structure's order.", "Spin–orbit coupling is left out, which can move the gradients at and beside In and Hf. In our tests it moved some heavy elements' by next to nothing, and Bi's in Bi₂Se₃ by over half.", "The remaining notes are on the crystal's structure and ground state.", "r²SCAN puts Cu's and Ag's filled d levels too high, so such a compound's gap is typically 0.6 to 1.1 eV too narrow, and can close."], "caution": "Some of these results are doubtful; see the notes after them.", "values": {"sites": {"Cu": {"Vzz_1e21_V_per_m2": -1.66, "asymmetry": 0.8, "Vzz_axis": "along a", "isotope": "63Cu", "quadrupole_coupling_size_MHz": 8.86, "highest_NQR_line_MHz": 4.88}, "In": {"Vzz_1e21_V_per_m2": 7.81, "asymmetry": 0.08, "isotope": "115In", "quadrupole_coupling_size_MHz": 146, "highest_NQR_line_MHz": 24.3}, "Hf": {"Vzz_1e21_V_per_m2": 3.91, "asymmetry": 0.2, "isotope": "177Hf", "quadrupole_coupling_size_MHz": 319, "highest_NQR_line_MHz": 68.0}, "S1": {"Vzz_1e21_V_per_m2": 3.03, "asymmetry": 0.7, "isotope": "33S", "quadrupole_coupling_size_MHz": 5.08, "highest_NQR_line_MHz": 2.74}, "S2": {"Vzz_1e21_V_per_m2": -4.18, "asymmetry": 0.09, "isotope": "33S", "quadrupole_coupling_size_MHz": 7.01, "highest_NQR_line_MHz": 3.51}}}, "structure": {"cell": {"a": 7.321, "b": 7.398, "c": 10.643}, "sites": [["Cu", "4e", 0, 0.25, 0.6203], ["In", "4a", 0, 0, 0], ["Hf", "4c", 0.25, 0.25, 0.25], ["S", "8h", 0, 0.0093, 0.2546], ["S", "8i", 0.2469, 0.25, 0.0085]], "relaxed_in": "r²SCAN", "starting_structure": "a calculated one from the Alexandria database"}, "ground_state": {"method": "r²SCAN", "program": "dft", "energy_above_hull_meV_per_atom": 26, "magnetic_order": "none"}, "notes_on_the_results": {"notes": ["By Löwdin's projections, Cu's d orbitals hold 9.79 electrons, and dxy + dx²−y² − (dxz + dyz)/2 − dz² is −0.02, with z along the axis of Vzz. These counts move charge from anions to cations, so they compare only between sites with like neighbours, and to about 0.03 electron. A positive imbalance makes Vzz more positive, but uneven p orbitals, which aren't counted, often outweigh it.", "Where the asymmetry is near 1, Vzz's sign and axis say little."]}, "run_times": {"this_property": ["r²SCAN single point with electric field gradients (14 atoms, 5×5×5 k-mesh): 23 s on 4 vCPUs (AMD EPYC).", "r²SCAN single point (14 atoms, 5×5×5 k-mesh): 28 s on 4 vCPUs (AMD EPYC).", "Together these used 3.4 vCPU-minutes."]}}